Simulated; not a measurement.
{"formula": "SiO2", "space_group": "C222_1", "property": "band gap under pressure", "method": {"name": "r²SCAN, from cells of slightly less and more volume with the shape and atoms relaxed, at 0 K", "program": "dft", "known_error": "In our tests of r²SCAN on nine mostly stiff crystals without moments, the gap's dE/d ln V was on average 1.0 eV from the measured one and its dE/dP 7 meV per GPa, though a soft crystal's error per GPa can be many times that."}, "notes": ["The remaining notes are on the crystal's structure and ground state.", "The gap in r²SCAN is typically 20 to 30% too narrow, by our tests."], "caution": "Some of these results are doubtful; see the notes after them.", "structure": {"cell": {"a": 4.932, "b": 8.827, "c": 8.202}, "sites": [["Si", "8c", 0.0914, 0.1639, 0.0628], ["O", "4a", 0.1912, 0, 0], ["O", "4b", 0, 0.1544, 0.25], ["O", "8c", 0.1593, 0.2187, 0.549]], "relaxed_in": "r²SCAN", "starting_structure": "a calculated one from the Materials Project"}, "values": {"gap_slope_with_pressure_meV_per_GPa": null, "gap_slope_with_log_volume_eV": null, "least_direct_gap_slope_with_log_volume_eV": -1.92, "hydrostatic_bulk_modulus_GPa": 18.5}, "measured": ["Measured on SiO2 (amorphous, fused silica): bulk modulus 36.6 GPa.", "Measured on SiO2 (amorphous, fused quartz): bulk modulus 36.4 GPa (ultrasonic).", "Measured on SiO2 (amorphous): bulk modulus 38 GPa (293 K)."], "ground_state": {"method": "r²SCAN", "program": "dft", "energy_above_hull_meV_per_atom": 9, "band_gap_eV": 6.33, "magnetic_order": "none"}, "notes_on_the_results": {"notes": ["With 2% less and more volume (steps of 0.02 in ln V), and the shape and atoms relaxed, the pressure changes by +0.40 and −0.35 GPa, which is a bulk modulus of 18.5 GPa. Each 1% of volume changes a by 0.46%, b by 0.13% and c by 0.40%.", "The r²SCAN gap changes by +37 meV when squeezed and by −48 meV when stretched. Those make no single slope, as the top of the valence bands moves to another k-point when stretched. The squeezed side alone gives a dE/d ln V of −1.85 eV and the stretched side −2.41, and neither counts as a result.", "The least direct gap changes by +37 meV when squeezed and by −40 meV when stretched, so its dE/d ln V is −1.92 eV and its dE/dP is 103.5 meV per GPa.", "The remaining notes are on the crystal's structure and ground state.", "The crystal's relaxation moved far from the starting structure.", "The crystal lies 9 meV per atom above another structure of this formula, a measured one (COD 9005017) in space group P3_221."]}, "run_times": {"this_property": ["r²SCAN relaxation in a fixed cell, 8 runs (12 atoms, 240 k-points): from 9 s (1 step) to 19 s (6 steps) on 16 vCPUs (AMD EPYC), summing to 1.8 min.", "r²SCAN single point with band energies, 3 runs (12 atoms): from 12 s (48 k-points, bands at 43 k-points) to 14 s (75 k-points, bands at 42 k-points) on 4 vCPUs (AMD EPYC), summing to 39 s.", "Together these used 31 vCPU-minutes."]}}